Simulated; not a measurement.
{"material": "A free film of polar orthorhombic (Pca2₁) ZrO2 with (010) faces, 6 layers of cations thick, at its crystal's own lattice, with 2 × (O added as a peroxide) on each face of the cell", "series": ["A free film of polar orthorhombic (Pca2₁) ZrO2 with (010) faces, 6 layers of cations thick, at its crystal's own lattice, with both faces ended alike. What changes is the ending.", "A free film of a compound in the phase polar orthorhombic (Pca2₁) with (010) faces, 6 layers of cations thick, at its crystal's own lattice, with 2 × (O added as a peroxide) on each face of the cell. What changes is the compound.", "A free film of ZrO2 with faces that come from the fluorite cube's {100}, 6 layers of cations thick, at its crystal's own lattice, with 2 × (O added as a peroxide) on each face of the cell. What changes is the phase and its face.", "A free film of polar orthorhombic (Pca2₁) ZrO2 with (010) faces, 6 layers of cations thick, at its crystal's own lattice, with n × (O added as a peroxide) on each face of the cell. What changes is the number n."], "method": "Plane-wave PAW DFT in VASP 6.6.1, with static nuclei and a 600 eV cutoff, on a neutral periodic film of Zr12O28 with 14 Å of vacuum and a dipole correction. It was cut from the crystal's r²SCAN+rVV10 structure (indexed on a cell of 5.273, 5.062 and 5.085 Å at 90.0°, 90.0° and 90.0°), with a face of 5.085 × 5.273 Å at 90.0°. Energies are on a 2×2 k-mesh that is shifted off Γ. Levels are on a 2×2 one with Γ, which can miss a band's edge, and so are HSE06's energies, as differences from r²SCAN+rVV10's. One-shot HSE06 is HSE06's energy and levels on r²SCAN+rVV10's orbitals, without self-consistency. There is no vibrational energy, substrate or electrode. The learned potential PET-MAD, with an electrostatic term of ours, relaxed 399 arrangements of a face on 1 cut of the crystal, with the inside held, and then 45 whole films. It also relaxed 3 starts made from the forms that like films take at another thickness or strain, in a smaller cell or in a like compound. With steps from PET-MAD, r²SCAN+rVV10 relaxed 1 structure. No larger cell was searched, and no other phase unless this film or a like one fell into it. Every atom was free, with no symmetry. The other functionals' values are single points on that structure and on its crystal's. By our own marks, a film keeps its phase if at most a twentieth of its middle layers' bonds break, as few are new, and as vectors they lie within 0.35 Å of the crystal's on average. A bond that moves by over 1.2 Å counts as broken.", "known_errors": ["We have no measured energy for this sort of ending.", "The crystals' ionisation energies in HSE06, one-shot or self-consistent, against 9 from photoemission on oxides and GaN: 7% off on average (our mark is 10%), and 3 are too large in size; the changes between them are 71% off (mark 50%), and 24 of 27 go the right way. This missed our marks.", "A search with twice the effort, from another seed, found a lower form, by over 0.02 J/m², in 3 of 34 films with an ending or moved ions that keep their phase. The largest gain was 0.09 J/m², or 8% of their mean surface energy.", "The records give the forms so found, but a film with no such start may have missed as much.", "In PBEsol, Quantum ESPRESSO's energies for each area differ from VASP's by 1.1% on average, in 82 of our bare films.", "On average over the 319 of our bare ZrO2 films that had both, one-shot HSE06 differs from self-consistent HSE06 by 0.2% in the energy for each area, +0.05 eV (+0.6%) in the ionisation energy and +0.12 eV (+2.4%) in the gap."], "doubts": ["Some of these results are doubtful; see the notes after them."], "thickness_at_the_crystal's_density_nm": 1.52, "r²SCAN+rVV10_phase": "Of the 40 bonds that its middle has as cut, it has broken 0, and it has made 0 new. As vectors they lie 0.03 Å from the crystal's. The coordination there is 6.8. So it keeps its phase.", "energies": {"about": "The film's energy over that of its crystal and the gases, for the area of its two faces, so it's their mean. The cell takes up 2 O2, as free molecules at 0 K.", "surface_energy_J_per_m2": {"r²SCAN+rVV10": 2.187, "r²SCAN": 2.063, "PBEsol": 1.752, "LDA": 1.646, "one-shot HSE06": 2.068, "HSE06": 2.054, "spread_as_percent_of_the_main_value": 25}, "the_compound's_usual_phase": "monoclinic (P2₁/c)", "the_film's_energy_over_that_phase's_crystal_and_the_gases_meV_per_cation": {"r²SCAN+rVV10": 644.7, "r²SCAN": 625.3, "PBEsol": 540.8, "LDA": 499.3, "one-shot HSE06": 639.2, "HSE06": 635.5}, "its_own_crystal's_part_of_that_meV_per_cation": {"r²SCAN+rVV10": 34.8, "r²SCAN": 50.0, "PBEsol": 52.3, "LDA": 40.1, "one-shot HSE06": 62.4, "HSE06": 62.7}, "coverage": "7.46 × (O added as a peroxide) per nm²", "energy_of_the_change_from_the_bare_film_eV": {"for": "each (O added as a peroxide)", "r²SCAN+rVV10": 0.078, "r²SCAN": 0.168, "PBEsol": 0.036, "LDA": -0.237, "one-shot HSE06": 0.268, "HSE06": 0.258, "methods_agree_on_the_sign": "no"}}, "r²SCAN+rVV10_stress": {"about": "The film's stress beyond its crystal's, as the mean of its two faces. It's positive where a face would shrink, and x is along the cell's first axis.", "surface_stress_N_per_m": {"xx": -1.78, "yy": -0.02, "xy": 1.19}}, "r²SCAN+rVV10_polarisation": {"cations'_mean_shift_against_the_anions_along_x_y_and_the_normal_A": {"in_the_crystal": [-0.289, 0.0, 0.0], "in_the_film's_middle": [-0.292, -0.006, 0.0]}, "about_that_shift": "The film's is the crystal's, plus the mean change in each middle cation's offset from the centre of the 8 anions that are its nearest in the unstrained crystal.", "that_shift_in_the_middle_along_the_crystal's_as_percent_of_it": 101}, "levels_eV": {"the_top's_vacuum_over_the_bottom's": {"r²SCAN+rVV10": -0.02, "r²SCAN": -0.02, "PBEsol": -0.02, "LDA": -0.02, "HSE06": -0.02}, "about_the_edges": "Against the vacuum beside each face. The film's own edges are its last filled and first empty levels, wherever in the film they lie. The crystal's edges are those of the bulk, placed by the mean potential at the middle layers' cations, so they leave out surface states and confinement.", "the_film's_own_edges": {"r²SCAN+rVV10": {"top": {"ionisation_energy": 7.94, "electron_affinity": 4.86}, "bottom": {"ionisation_energy": 7.96, "electron_affinity": 4.88}, "gap": 3.08}, "one-shot HSE06": {"top": {"ionisation_energy": 8.71, "electron_affinity": 4.38}, "bottom": {"ionisation_energy": 8.73, "electron_affinity": 4.4}, "gap": 4.33}, "HSE06": {"top": {"ionisation_energy": 8.75, "electron_affinity": 4.63}, "bottom": {"ionisation_energy": 8.77, "electron_affinity": 4.65}, "gap": 4.13}}, "the_crystal's_edges": {"r²SCAN+rVV10": {"top": {"ionisation_energy": 9.31, "electron_affinity": 4.92}, "bottom": {"ionisation_energy": 9.32, "electron_affinity": 4.94}, "gap": 4.38}, "one-shot HSE06": {"top": {"ionisation_energy": 10.05, "electron_affinity": 4.44}, "bottom": {"ionisation_energy": 10.07, "electron_affinity": 4.46}, "gap": 5.61}, "HSE06": {"top": {"ionisation_energy": 10.23, "electron_affinity": 4.72}, "bottom": {"ionisation_energy": 10.25, "electron_affinity": 4.74}, "gap": 5.51}}, "change_in_the_crystal's_ionisation_energy_from_the_bare_film_as_the_faces'_mean": {"r²SCAN+rVV10": 1.66, "one-shot HSE06": 1.66, "HSE06": 1.83, "methods_agree_on_the_sign": "yes"}, "a_triplet's_energy_over_this_state_in_r²SCAN+rVV10": "about 3.2. "}, "r²SCAN+rVV10_structure": {"about": "Coordinations are Hoppe's effective ones, with their weighted bond lengths. An anion's charge is Bader's, with its hydrogens'. A face's anions are those down to 1.2 Å under its outer layer of cations.", "space_group_within_0.05_A": "Pc", "its_cut_leaves_two_like_faces": true, "the_crystal": {"coordination": 6.8, "bond_A": 2.148, "bader_charge_e": 2.68, "anions": ["4 O on 3 cations at 2.12 Å, -1.33 e", "4 O on 4 cations at 2.19 Å, -1.35 e"]}, "layers_of_cations_from_the_top": {"coordination": [6.5, 6.6, 6.8, 6.8, 6.6, 6.5], "bond_A": [2.118, 2.146, 2.148, 2.148, 2.146, 2.118], "bader_charge_e": [2.6, 2.68, 2.68, 2.68, 2.68, 2.6]}, "spacings_between_them_A": [2.366, 2.704, 2.355, 2.704, 2.365], "their_changes_from_the_crystal's_percent": [0.3, 0.0, -0.1, 0.0, 0.3], "each_face's_anions_and_any_foreign_ones_inside": {"top": ["3 O on 4 cations at 2.19 Å, -1.35 e", "2 O of a peroxide on 1 cation at 1.97 Å, -0.59 e", "2 O of a peroxide on 2 cations at 2.15 Å, -0.65 e"], "bottom": ["3 O on 4 cations at 2.19 Å, -1.35 e", "2 O of a peroxide on 1 cation at 1.97 Å, -0.59 e", "2 O of a peroxide on 2 cations at 2.15 Å, -0.65 e"]}, "cell_A": [[5.085, 0.0, 0.0], [0.0, 5.273, 0.0], [0.0, 0.0, 29.5]], "fractional_positions": {"O": "0.8723 0.1644 0.7635; 0.0502 0.3665 0.7619; 0.5788 0.6614 0.7501; 0.3707 0.8597 0.7459; 0.4995 0.2594 0.6797; 0.9965 0.2235 0.6760; 0.9887 0.7348 0.6732; 0.4921 0.7452 0.6591; 0.1138 0.3723 0.5982; 0.6063 0.1349 0.5980; 0.1019 0.8649 0.5751; 0.6167 0.6285 0.5719; 0.4959 0.2673 0.5067; 0.9986 0.2327 0.5066; 0.9986 0.7327 0.4934; 0.4959 0.7673 0.4933; 0.6168 0.1286 0.4281; 0.1020 0.3651 0.4249; 0.6065 0.6351 0.4020; 0.1140 0.8724 0.4018; 0.4921 0.2454 0.3408; 0.9888 0.2351 0.3268; 0.9965 0.7237 0.3240; 0.4995 0.7596 0.3203; 0.3708 0.3599 0.2541; 0.5789 0.1616 0.2500; 0.0502 0.8666 0.2381; 0.8725 0.6645 0.2365", "Zr": "0.2524 0.5166 0.7121; 0.7280 0.9738 0.7114; 0.2457 0.0250 0.6319; 0.7499 0.4675 0.6313; 0.2473 0.5296 0.5400; 0.7449 0.9682 0.5399; 0.7450 0.4683 0.4601; 0.2474 0.0297 0.4600; 0.7499 0.9676 0.3688; 0.2457 0.5252 0.3681; 0.7280 0.4741 0.2886; 0.2525 0.0169 0.2879"}}, "notes_on_the_results": {"doubts": ["The bare film that its change counts from is only metastable, 0.37 J/m² over one that has left the phase, in r²SCAN+rVV10."]}, "run_times": ["a crystal's r²SCAN+rVV10 relaxation in VASP, with steps from PET-MAD, 2 runs (12 atoms): 274 to 1,361 s each on 16 vCPUs (AMD EPYC).", "a search of the faces with the learned potential PET-MAD, 5 runs (36 to 40 atoms): 112 to 364 s each on 16 vCPUs (AMD EPYC, Intel Xeon).", "a film's r²SCAN+rVV10 relaxation in VASP, with steps from PET-MAD, 6 runs (36 to 40 atoms): 322 to 1,279 s each on 16 vCPUs (AMD EPYC).", "relaxations with the learned potential PET-MAD, 9 runs (36 to 40 atoms): 21 to 85 s each on 8 vCPUs (AMD EPYC, Intel Xeon).", "a film's single points in VASP, in r²SCAN+rVV10, r²SCAN, PBEsol and the LDA, with Bader's charges by critic2, 2 runs (36 to 40 atoms): 562 to 642 s each on 16 vCPUs (AMD EPYC, Intel Xeon).", "a film's r²SCAN+rVV10 single point in VASP, as a triplet (40 atoms): 1,628 s on 16 vCPUs (AMD EPYC).", "a film's one-shot HSE06 single point in VASP, after one in r²SCAN+rVV10, 2 runs (36 to 40 atoms): 342 to 426 s each on 16 vCPUs (Intel Xeon).", "a film's HSE06 single point in VASP, after one in r²SCAN+rVV10, 2 runs (36 to 40 atoms): 1,712 to 2,589 s each on 32 vCPUs (AMD EPYC, Intel Xeon).", "a crystal's single points in VASP, in r²SCAN+rVV10, r²SCAN, PBEsol and the LDA, with Bader's charges by critic2 (12 atoms): 230 s on 8 vCPUs (AMD EPYC).", "a crystal's one-shot HSE06 single point in VASP, after one in r²SCAN+rVV10, 3 runs (12 atoms): 86 to 197 s each on 8 vCPUs (AMD EPYC).", "a crystal's HSE06 single point in VASP, after one in r²SCAN+rVV10 (12 atoms): 710 s on 16 vCPUs (Intel Xeon).", "a crystal's single points in VASP, in r²SCAN+rVV10, r²SCAN, PBEsol and the LDA, with Bader's charges by critic2, 2 runs (12 atoms): 179 to 240 s each on 16 vCPUs (AMD EPYC).", "a crystal's HSE06 single point in VASP, after one in r²SCAN+rVV10, 2 runs (12 atoms): 1,148 to 1,197 s each on 32 vCPUs (AMD EPYC).", "a molecule's r²SCAN+rVV10 relaxation in VASP, with steps from PET-MAD, and its single points in the other functionals (2 atoms): 832 s on 16 vCPUs (AMD EPYC)."]}